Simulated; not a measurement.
{"material": "amorphous SiO₂/largely crystalline HfO₂ with an oxide layer of 50% Be and 50% Ho, at 10.9×10¹⁴ cations/cm²", "family": "thinner and thicker dipole layers between amorphous silica and largely crystalline hafnia", "design": {"dopant": "Ho", "codopant": "Be", "share": 50, "cations": 12}, "added_cations_1e14_per_cm2": {"Be": 5.44, "Ho": 5.44}, "method": "Learned potentials made this structure. NEP89 quenched the two films, and PET-MAD relaxed them, and then, with every mass set to 25 u, melted the middle of the stack at 5000 K, held it at 3200 K for 4.5 ps, cooled it to 1400 K in 9 ps and then to 100 K, and relaxed it. r²SCAN in our DFT code at 500 eV (PAW, Γ point, dipole correction) then relaxed it for up to 12 steps, towards 0.12 eV/Å. Atoms tagged 0 stayed where the potentials put them, and those tagged 2 moved as one body. The undoped stacks' and crystalline oxides' values were calculated beforehand in our DFT code, with the same PAW files. A threshold shift is the vacuum step of a blank, which is the same stack with a layer of HfO₂, less this stack's. The learned potential is poor for open 4f shells, so it melted Y in place of Ho, and only the DFT relaxation tells the two apart. There Ho is trivalent, with its 4f electrons held in the core, so their levels are left out of the gap. The blank's layer has as many cations as this one. What HSE06 adds to the blank is taken from a blank with eight. No cell was tested for whether bonds still join the silica to the hafnia.", "check_against_measurements": "At this dose the method failed its check. With La, Al and Y, mean shifts from the blank were 0.37 V off, where predicting no shift gives 0.29, though the three came out in the measured order. From the stack with no layer, which wasn't the check's zero, they were 0.20 V off. The measured values were interpolated or scaled from other doses, and the other elements and quantities are unchecked at this one. No measured shift was compared for Be. No measured shift was compared for Ho.", "limits": "There is no silicon channel, gate metal or fixed charge, and the layer was put at the interface by hand. The potentials have no explicit long-range electrostatics. PET-MAD's energies favour large dipoles more than r²SCAN's do, so it probably exaggerates differences between layers. The slab's free faces can set its gap. The melt's height is fixed by an assumed volume for each oxide, which the added thickness mostly repeats.", "note": "This is one small glass. Its step scatters from glass to glass by 0.6 to 1.2 V, depending on the layer, so only the mean of many is a prediction. A state's shares are as our DFT code divides it among the atoms, and another division would give other shares.", "caution": "Some of these results are doubtful; see the notes after them.", "zero_of_the_shifts": "The blank only adds HfO₂ to HfO₂, which should shift nothing, yet its vacuum step lies 0.41 ± 0.05 V from that of the stack with no layer, for an unknown cause. So the zero of these shifts is unsure by about that much, and those from the blank were mostly more negative than the measured ones. This layer's mean shift is negative from the blank and positive from the stack with no layer, so the calculation doesn't show which way it moves a threshold.", "threshold_shift_of_all_cells_V": {"mean": -0.375, "standard_error": 0.075, "cells": 128, "mean_from_the_stack_with_no_layer": 0.035}, "r2SCAN": {"vacuum_step_hafnia_less_silica_eV": -1.514, "slab_gap_eV": 4.253, "highest_filled_state_shares": {"Si": 0.03, "O": 0.96, "Hf": 0.0, "Ho": 0.0, "Be": 0.0}, "lowest_empty_state_shares": {"Si": 0.01, "O": 0.52, "Hf": 0.19, "Ho": 0.23, "Be": 0.04}, "threshold_shift_V": -0.398, "largest_force_left_eV_per_angstrom": 0.183, "dopants": {"Be": {"effective_coordination_number": 3.47, "oxygen_bond_angstrom": 1.596, "share_of_its_oxygens_on_Si": 0.29, "share_of_its_oxygens_on_Hf": 0.59}, "Ho": {"effective_coordination_number": 5.59, "oxygen_bond_angstrom": 2.276, "share_of_its_oxygens_on_Si": 0.56, "share_of_its_oxygens_on_Hf": 0.28}}, "Si_O_Si_bridges": 43, "oxygens_on_one_Si": 11, "O_O_bonds": 0}, "structure_from_the_learned_potentials": {"cell_angstrom": [10.5, 10.5, 29.0], "elements": "Si O Si O O O O O O Si O O O O Si Si O Si O Si O O O O Si O Si Si O O Si O O Si Si Si O O O Si O Si O O O Si Si Si Si O O O O O O O O O O O Si Si O O Si O O Si O O O O O O O Hf Hf O O Hf O O O Hf O O Hf O Hf O O Hf O Hf O O Hf Hf O O Hf O O Hf O O O O Hf Hf Hf O O O O O Hf O Hf O O O O O O O O Hf Hf O O O Hf Hf Hf O O O O O O Hf Hf O O Ho O O Be O O O Be Ho Be Be O O O Ho Ho Be O O O O O Ho O Ho Be", "tags": "000101000011010100011110011110011111011001010010000110010001110111100011112121111121212121212111112212112121222211122122222112111221221212221222111111111111111111111111111", "positions_angstrom": [[9.522, 5.212, 6.438], [1.116, 10.161, 7.648], [8.882, 2.516, 6.431], [0.956, 10.317, 11.874], [2.77, 6.05, 5.605], [6.583, 4.438, 12.686], [8.828, 3.955, 5.654], [6.67, 3.954, 9.004], [2.35, 8.626, 5.723], [1.227, 9.735, 6.058], [0.47, 5.272, 11.922], [8.136, 7.434, 12.624], [7.623, 1.512, 6.164], [4.39, 8.014, 10.299], [9.323, 7.994, 6.377], [3.554, 4.526, 9.135], [2.025, 3.406, 5.343], [4.542, 7.228, 8.888], [2.175, 1.933, 7.393], [1.688, 1.168, 11.376], [7.323, 9.462, 10.631], [0.233, 1.476, 9.009], [0.44, 2.247, 11.422], [5.944, 7.46, 8.07], [6.15, 8.318, 6.69], [2.996, 8.678, 12.412], [0.981, 5.23, 10.377], [9.862, 7.471, 9.482], [2.465, 0.845, 9.963], [8.635, 5.38, 7.805], [1.447, 2.0, 5.936], [5.755, 8.636, 12.495], [5.987, 2.344, 11.071], [7.352, 8.819, 12.139], [6.0, 2.931, 12.605], [10.068, 2.569, 9.995], [1.71, 0.561, 5.215], [4.215, 3.087, 9.409], [4.274, 6.466, 12.639], [3.375, 7.465, 6.174], [9.518, 6.581, 5.595], [3.032, 2.575, 13.781], [7.717, 8.217, 6.27], [4.661, 5.673, 9.255], [3.365, 7.484, 7.799], [2.111, 4.739, 6.319], [1.505, 9.141, 12.847], [8.258, 4.146, 8.78], [6.875, 0.624, 7.33], [3.033, 4.495, 7.614], [9.944, 7.774, 7.883], [2.757, 1.658, 12.474], [8.848, 1.134, 10.497], [5.924, 9.937, 6.782], [8.842, 2.826, 8.029], [9.717, 9.058, 9.965], [4.935, 7.755, 5.718], [0.576, 4.932, 6.817], [10.242, 9.147, 5.689], [0.818, 6.737, 9.757], [8.539, 10.178, 9.764], [5.763, 2.68, 9.464], [5.98, 1.523, 8.322], [8.809, 6.472, 10.178], [4.374, 7.909, 11.936], [8.74, 3.654, 10.337], [6.806, 1.863, 13.539], [1.67, 0.915, 8.546], [10.326, 1.927, 6.059], [8.086, 10.448, 8.175], [2.562, 4.872, 10.36], [1.547, 9.75, 14.333], [6.778, 1.329, 18.144], [0.178, 3.434, 17.572], [1.45, 4.71, 23.78], [1.661, 10.409, 18.579], [8.455, 6.154, 22.25], [10.198, 0.726, 18.327], [8.412, 1.103, 20.131], [10.065, 7.528, 19.54], [5.174, 3.604, 19.13], [3.25, 1.37, 18.015], [6.698, 2.319, 21.774], [10.167, 2.485, 19.474], [1.443, 2.266, 23.717], [9.613, 8.68, 17.558], [3.198, 3.562, 23.356], [1.41, 6.278, 20.072], [6.7, 3.569, 23.361], [1.382, 3.655, 19.874], [4.953, 9.96, 23.777], [3.265, 2.694, 19.598], [10.197, 7.562, 21.759], [3.061, 7.509, 19.587], [7.431, 6.769, 17.8], [1.22, 8.753, 19.579], [8.322, 10.273, 18.51], [5.004, 0.088, 18.389], [6.703, 10.289, 21.963], [8.456, 9.966, 23.774], [6.832, 2.619, 19.718], [3.203, 5.033, 21.965], [10.442, 5.67, 15.245], [6.882, 7.458, 19.631], [10.199, 10.288, 21.953], [8.471, 6.316, 20.196], [3.198, 2.312, 21.769], [10.235, 6.221, 17.958], [4.953, 0.903, 22.254], [10.203, 8.815, 23.343], [1.45, 0.9, 22.242], [10.192, 2.316, 21.763], [3.293, 6.088, 15.168], [9.434, 8.302, 14.981], [6.408, 9.221, 18.659], [8.451, 2.274, 23.726], [4.953, 6.151, 22.253], [8.527, 8.816, 19.893], [3.204, 8.814, 23.347], [6.713, 7.567, 21.768], [3.206, 7.56, 21.764], [3.205, 10.285, 21.956], [4.947, 4.712, 23.785], [4.895, 0.315, 16.388], [3.516, 9.298, 18.774], [1.452, 7.518, 23.712], [4.903, 1.197, 20.121], [9.088, 6.821, 16.333], [10.052, 10.01, 15.858], [8.462, 7.523, 23.725], [6.702, 5.039, 21.971], [4.531, 3.212, 13.448], [8.451, 0.907, 22.248], [1.452, 6.146, 22.246], [1.346, 4.964, 18.34], [4.946, 2.269, 23.73], [8.499, 3.568, 19.401], [4.958, 7.519, 23.723], [8.452, 4.717, 23.781], [10.202, 5.033, 21.96], [4.949, 6.768, 20.005], [6.708, 8.816, 23.353], [10.198, 3.563, 23.352], [1.454, 9.96, 23.767], [1.942, 3.725, 14.083], [6.585, 1.449, 15.793], [0.4, 3.978, 9.494], [2.995, 1.564, 15.1], [9.318, 8.302, 13.378], [9.222, 3.532, 13.503], [8.212, 0.098, 16.425], [1.605, 1.198, 20.094], [4.684, 4.031, 17.554], [8.675, 5.281, 12.081], [3.956, 1.718, 16.465], [6.534, 6.055, 16.808], [1.474, 10.352, 16.6], [8.392, 9.764, 13.021], [2.738, 6.579, 17.832], [0.003, 3.392, 15.225], [5.286, 5.478, 14.31], [2.195, 0.212, 15.291], [5.015, 2.909, 16.424], [10.07, 1.216, 14.766], [7.307, 6.021, 15.459], [5.101, 5.514, 16.886], [0.424, 7.938, 12.917], [1.61, 6.021, 13.752], [3.083, 4.004, 17.951], [9.018, 1.465, 12.808], [3.645, 6.106, 16.652]]}, "structure_after_r2SCAN": {"cell_angstrom": [10.5, 10.5, 29.0], "elements": "Si O Si O O O O O O Si O O O O Si Si O Si O Si O O O O Si O Si Si O O Si O O Si Si Si O O O Si O Si O O O Si Si Si Si O O O O O O O O O O O Si Si O O Si O O Si O O O O O O O Hf Hf O O Hf O O O Hf O O Hf O Hf O O Hf O Hf O O Hf Hf O O Hf O O Hf O O O O Hf Hf Hf O O O O O Hf O Hf O O O O O O O O Hf Hf O O O Hf Hf Hf O O O O O O Hf Hf O O Ho O O Be O O O Be Ho Be Be O O O Ho Ho Be O O O O O Ho O Ho Be", "tags": "000101000011010100011110011110011111011001010010000110010001110111100011112121111121212121212111112212112121222211122122222112111221221212221222111111111111111111111111111", "positions_angstrom": [[9.522, 5.212, 6.438], [1.116, 10.161, 7.648], [8.882, 2.516, 6.431], [1.073, 10.341, 11.752], [2.77, 6.05, 5.605], [6.701, 4.533, 12.526], [8.828, 3.955, 5.654], [6.67, 3.954, 9.004], [2.35, 8.626, 5.723], [1.227, 9.735, 6.058], [0.436, 5.284, 11.829], [8.175, 7.546, 12.642], [7.623, 1.512, 6.164], [4.431, 8.066, 10.264], [9.323, 7.994, 6.377], [3.549, 4.535, 9.131], [2.025, 3.406, 5.343], [4.542, 7.228, 8.888], [2.175, 1.933, 7.393], [1.725, 1.23, 11.281], [7.332, 9.514, 10.621], [0.242, 1.471, 9.003], [0.464, 2.293, 11.369], [5.944, 7.46, 8.07], [6.15, 8.318, 6.69], [2.966, 8.45, 12.359], [0.949, 5.23, 10.295], [9.88, 7.515, 9.482], [2.528, 0.873, 9.9], [8.635, 5.38, 7.805], [1.447, 2.0, 5.936], [5.766, 8.687, 12.483], [6.033, 2.324, 10.969], [7.373, 8.913, 12.142], [6.111, 3.04, 12.414], [10.056, 2.587, 9.948], [1.71, 0.561, 5.215], [4.205, 3.099, 9.396], [4.381, 6.395, 12.496], [3.375, 7.465, 6.174], [9.518, 6.581, 5.595], [3.149, 2.78, 13.473], [7.717, 8.217, 6.27], [4.652, 5.682, 9.28], [3.365, 7.484, 7.799], [2.111, 4.739, 6.319], [1.58, 9.193, 12.756], [8.258, 4.146, 8.78], [6.875, 0.624, 7.33], [3.033, 4.495, 7.614], [9.944, 7.774, 7.883], [2.852, 1.741, 12.289], [8.868, 1.179, 10.464], [5.924, 9.937, 6.782], [8.842, 2.826, 8.029], [9.74, 9.106, 9.95], [4.935, 7.755, 5.718], [0.576, 4.932, 6.817], [10.242, 9.147, 5.689], [0.834, 6.757, 9.713], [8.554, 10.214, 9.755], [5.75, 2.691, 9.412], [5.98, 1.523, 8.322], [8.83, 6.532, 10.198], [4.453, 7.871, 11.884], [8.766, 3.694, 10.337], [6.906, 1.981, 13.349], [1.67, 0.915, 8.546], [10.326, 1.927, 6.059], [8.086, 10.448, 8.175], [2.533, 4.87, 10.342], [1.796, 9.843, 14.203], [7.093, 2.063, 17.775], [0.41, 4.178, 17.204], [1.746, 5.484, 23.378], [1.91, 11.106, 18.25], [8.752, 6.929, 21.848], [10.511, 1.581, 18.037], [8.689, 1.896, 19.764], [10.369, 8.316, 19.162], [5.447, 4.286, 18.645], [3.523, 2.045, 17.607], [6.995, 3.093, 21.372], [10.422, 3.28, 19.119], [1.74, 3.04, 23.316], [10.083, 9.603, 17.481], [3.495, 4.336, 22.955], [1.687, 7.017, 19.671], [6.996, 4.343, 22.959], [1.66, 4.409, 19.492], [5.25, 10.735, 23.375], [3.51, 3.39, 19.189], [10.493, 8.336, 21.358], [3.355, 8.247, 19.202], [7.659, 7.38, 17.352], [1.573, 9.499, 19.348], [8.662, 11.026, 18.195], [5.311, 0.781, 18.027], [7.0, 11.063, 21.562], [8.752, 10.741, 23.373], [7.1, 3.368, 19.322], [3.5, 5.807, 21.563], [10.619, 5.831, 14.788], [7.18, 8.173, 19.193], [10.496, 11.062, 21.551], [8.785, 7.073, 19.777], [3.494, 3.086, 21.367], [10.512, 6.961, 17.547], [5.25, 1.678, 21.853], [10.5, 9.59, 22.941], [1.747, 1.674, 21.84], [10.488, 3.09, 21.361], [3.329, 6.273, 14.95], [9.525, 8.503, 14.931], [6.739, 9.936, 18.239], [8.748, 3.048, 23.324], [5.25, 6.926, 21.852], [8.776, 9.559, 19.578], [3.501, 9.588, 22.945], [7.01, 8.341, 21.366], [3.503, 8.334, 21.362], [3.502, 11.059, 21.554], [5.244, 5.487, 23.383], [5.294, 1.049, 16.048], [3.816, 10.007, 18.376], [1.749, 8.293, 23.311], [5.199, 1.935, 19.726], [9.29, 6.819, 15.93], [10.295, 10.3, 15.579], [8.759, 8.297, 23.323], [6.999, 5.814, 21.569], [4.632, 3.372, 13.145], [8.747, 1.682, 21.846], [1.749, 6.921, 21.844], [1.619, 5.699, 17.952], [5.242, 3.044, 23.329], [8.731, 4.34, 18.944], [5.255, 8.294, 23.321], [8.749, 5.491, 23.38], [10.498, 5.808, 21.559], [5.25, 7.502, 19.618], [7.005, 9.591, 22.951], [10.495, 4.337, 22.951], [1.75, 10.735, 23.366], [2.102, 3.965, 13.715], [6.974, 2.212, 15.538], [0.389, 3.982, 9.408], [3.164, 1.883, 14.842], [9.373, 8.456, 13.304], [9.159, 3.596, 13.608], [8.58, 0.765, 16.06], [1.944, 1.956, 19.722], [4.882, 4.684, 17.153], [8.721, 5.4, 12.117], [4.217, 2.279, 16.058], [6.758, 6.515, 16.495], [1.662, 10.846, 16.32], [8.453, 9.888, 12.959], [2.983, 7.312, 17.461], [0.283, 3.577, 14.973], [5.318, 5.425, 14.268], [2.326, 0.556, 14.982], [5.16, 3.636, 15.883], [10.573, 1.403, 14.343], [7.539, 5.907, 15.291], [5.282, 6.172, 16.539], [0.426, 8.073, 12.843], [1.862, 6.212, 13.359], [3.315, 4.694, 17.554], [9.091, 1.586, 12.732], [3.807, 6.673, 16.327]]}, "notes_on_the_results": {"known_limit": "Where our DFT code holds a lanthanide's 4f shell in the core, it uses pslibrary's PAW files with an added f projector. That projector was set by agreement with VASP, so a repeat in VASP isn't wholly independent. "}, "run_times": ["melt and quench of 2 cells with the learned potential PET-MAD, 64 runs (171 atoms): 2,297 to 5,352 s each on 4 vCPUs (AMD EPYC, Intel Xeon).", "r²SCAN relaxation in our DFT code, 128 runs (171 atoms): 134 to 730 s each on 16 vCPUs (AMD EPYC, Intel Xeon).", "HSE06 single point in our DFT code, 4 runs (171 atoms): 404 to 484 s each on 16 vCPUs (AMD EPYC)."]}